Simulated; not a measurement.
{"formula": "Rh2AuIn", "space_group": "Fm-3m", "property": "band gap", "method": {"name": "HSE06, without phonons or spin–orbit coupling", "program": "dft", "known_error": "In our tests HSE06 closed several narrow gaps, of up to 0.3 eV, and an optical one of 0.75 eV. A zero can also be false where the real crystal has a lower symmetry."}, "notes": ["The remaining notes are on the crystal's structure and ground state.", "The magnetic orders were compared without spin–orbit coupling, which is strong on Rh, and can change which is lowest."], "caution": "The crystal's structure or ground state is in some doubt; see the notes after the results.", "values": {"band_gap_eV": 0.0}, "structure": {"cell": {"a": 6.363}, "sites": [["Rh", "8c", 0.25, 0.25, 0.25], ["Au", "4a", 0, 0, 0], ["In", "4b", 0.5, 0.5, 0.5]], "relaxed_in": "r²SCAN", "starting_structure": "a calculated one from the Alexandria database"}, "ground_state": {"method": "r²SCAN", "program": "dft", "energy_above_hull_meV_per_atom": 101, "band_gap_eV": 0.0, "band_gap_with_spin_orbit_eV": 0.0, "magnetic_order": "ferromagnetic"}, "notes_on_the_results": {"notes": ["Neither spin has a gap at the Fermi level in HSE06.", "The remaining notes are on the crystal's structure and ground state.", "DFT often gives a metal weak moments that the real one lacks, so this one's may not be real."]}, "run_times": {"this_property": ["HSE06 single point with band energies (4 atoms, 6×6×6 k-mesh, bands at 6 k-points, spin-polarised): 20 s on 16 vCPUs (Intel Xeon).", "HSE06 single point (4 atoms, 6×6×6 k-mesh, spin-polarised): 11 s on 16 vCPUs (Intel Xeon).", "Together these used 8.3 vCPU-minutes."]}}